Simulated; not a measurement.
{"formula": "Zr2Co2Pd", "space_group": "P4/mbm", "property": "magnetocrystalline anisotropy and orbital moments", "method": {"name": "r²SCAN with spin–orbit coupling, in the projected form, by second variation, summed by tetrahedra, without the spins' canting", "program": "dft", "known_error": "On 20 ferromagnetic metals in our tests, given their measured structures and orders, it had the measured easy direction for 16 and the anisotropy constant within a factor of two for 10, but another order can reverse its sign. r²SCAN has no unique form for spins that can tilt. On 60 random magnets with small cells, in the DFT code but with smearing, older PAW data and coarser k-meshes, the spin–orbit part in its multicollinear form, which we trust less, differed from the projected form's by a median of 21%, and had the other sign for 6."}, "notes": ["The anisotropy is for 0 K, and includes the dipolar energy. We haven't tested the orbital moments against measurements.", "The remaining notes are on the crystal's structure and ground state.", "r²SCAN puts the magnetic metals Cr, Fe and Co too low in energy beside many of their compounds, so one that has been made can seem unstable, most of all where that element is among its competing phases.", "r²SCAN can give a metal moments that are too large, or that the real one lacks, and can choose the wrong order."], "caution": "The crystal's structure or ground state is in some doubt; see the notes after the results.", "values": {"anisotropy_constant_MJ_per_m3": -0.25, "anisotropy_energy_meV_per_magnetic_atom": -0.061, "easy_plane_at_right_angles_to": "c", "direction_is_clear_of_the_k_point_error": true, "orbital_moments_μB": {"spins along c": {"Zr": 0.0, "Co": 0.043}, "spins along a": {"Zr": -0.003, "Co": 0.051}}}, "structure": {"cell": {"a": 6.99, "c": 3.276}, "sites": [["Zr", "4g", 0.1797, 0.6797, 0], ["Co", "4h", 0.3814, 0.8814, 0.5], ["Pd", "2b", 0, 0, 0.5]], "relaxed_in": "r²SCAN", "starting_structure": "a calculated one from the Alexandria database"}, "ground_state": {"method": "r²SCAN", "program": "dft", "energy_above_hull_meV_per_atom": 85, "magnetic_order": "antiferromagnetic", "kind_of_order_is_decided_in_this_method": false}, "notes_on_the_results": {"notes": ["In the calculated order, spins are parallel out to 3.28 Å, and opposed in all of the Co–Co pairs at 3.95 Å and in none at 4.03 Å. The real crystal's pattern can be another.", "Spin–orbit coupling is added to the collinear state by second variation. In r²SCAN the spin moments within atomic spheres are Co ±1.18 μB.", "The spins lie in the plane at right angles to c. Along c they cost 0.061 meV per magnetic atom more, so K = −0.246 MJ/m³, to within about 0.035 from the k-points and how they are summed.", "In meV per magnetic atom, the energy along a less that along c is made of −0.045 from spin–orbit coupling in second variation with smearing, −0.018 from removing the smearing and +0.001 from the dipolar fields between the atoms (without a sample's shape). Half the change in each element's spin–orbit energy is Zr −0.027, Co −0.062, Pd +0.046. That splits what two elements cause together equally between them, and would add up to the first part if second order were exact.", "Orbital moments are means over a site's atoms, projected on orthogonalised (Löwdin) atomic orbitals, in second variation, and positive where parallel to the atom's spin.", "The dipolar part is summed over the spin density of the run without spin–orbit coupling. It leaves out each atom's field on itself, taking an atom to be all the points that lie nearest to it. With touching spheres as the atoms, it would be +0.000 meV per magnetic atom, in place of +0.001.", "In its projected form, r²SCAN sees the spin density only along the direction that is being tested, so a tilt of the spins away from that direction has no exchange field. Symmetry lets the spins cant when they lie along some of these directions. The projected form leaves out the energy of that canting, which can exceed the whole anisotropy, and reverse its sign.", "The finest k-mesh has 2,048 points. The directions' energies are summed on it by tetrahedra, which have no smearing but converge more slowly with the k-mesh. The density, the spin and orbital moments and the elements' shares have a Gaussian smearing of 0.1 eV. The PAW data and the cutoff, of 561 eV, are the defaults of the DFT code.", "The remaining notes are on the crystal's structure and ground state.", "The magnetic order is undecided, since the lowest states are too close to rank with confidence."]}, "run_times": {"this_property": ["r²SCAN single point (10 atoms, 256 k-points, spin-polarised): 43 s on 4 vCPUs (Intel Xeon).", "NumPy and SciPy, dipolar sum over the spin density: 6 s on 4 vCPUs (Intel Xeon).", "r²SCAN single point with force-theorem magnetic anisotropy, continued from the converged state (10 atoms, 256 k-points, 2,048-point k-mesh for the non-self-consistent bands, spin-polarised): 4.5 min on 4 vCPUs (Intel Xeon).", "Together these used 21 vCPU-minutes."]}}